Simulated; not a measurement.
{"formula": "Hf2VZn", "space_group": "P4/mmm", "property": "orbital make-up of the electronic states", "method": {"name": "r²SCAN, with Löwdin's projections of the states", "program": "our DFT code", "known_error": "In our tests on 61 crystals, our DFT code and VASP agreed within 0.05 eV on a centre and 1 point on a share nine times in ten, but another choice of orbitals often changes a share by 10 to 60% of itself, and typically moves a centre by 0.1 eV, or by 0.3 for an early metal's d and 0.7 for a metal's p."}, "notes": ["Our DFT code projects the states on free atoms' orbitals, made orthogonal by Löwdin's method, and our own script averages over energy, so counts and shares are approximate.", "A shell's centre is the mean energy of the middle 80% of its filled states, over all its element's atoms, and its marks are the means around their 10% and 90% points. Its count includes its share of the bonds, so a formally empty shell has one too.", "In our tests against measurement (in arXiv:1505.05245 and arXiv:2007.11150), r²SCAN put the d states of Zn and Cd 1.6 to 3.2 eV too high.", "Energies are from the Fermi level, and states are counted down to −17 eV. A shell may have gaps between its marks, so its centre is a mean and needn't be a level. Weight in a distant band can pull a mark far out, and the centre too.", "Densities of states are of both spins, and are converged to about 5%, except beside narrow peaks and in dips. Those at the Fermi level are averaged over about 0.1 eV, so beside a steep edge they take in its tail.", "The rest of the states lies in shells that aren't named, such as most elements' outer s, or in no orbital, as between the atoms. Most metals' empty p shells aren't projected on, so their neighbours' counts and shares take in part of that weight.", "These states are calculated without spin–orbit coupling, which would split Hf 5d.", "The remaining notes are on the crystal's structure and ground state.", "r²SCAN can give a metal moments that are too large, or that the real one lacks, and can choose the wrong order."], "structure": {"cell": {"a": 3.309, "c": 6.686}, "sites": [["Hf", "2g", 0, 0, 0.2519], ["V", "1c", 0.5, 0.5, 0], ["Zn", "1d", 0.5, 0.5, 0.5]], "relaxed_in": "r²SCAN", "starting_structure": "a calculated one from the Alexandria database"}, "values": {"filled_shells": {"Hf 5d": {"electrons_per_atom": 3.3, "centre_eV": -1.92, "lower_mark_eV": -4.5, "upper_mark_eV": -0.4}, "V 3d": {"electrons_per_atom": 3.8, "centre_eV": -1.84, "lower_mark_eV": -2.9, "upper_mark_eV": -0.8}, "Zn 3d": {"electrons_per_atom": 9.9, "centre_eV": -7.3, "lower_mark_eV": -7.4, "upper_mark_eV": -7.1}}, "states_at_the_fermi_level_per_eV_per_atom": 0.36, "mean_states_per_eV_per_atom_in_ranges_from_the_fermi_level": {"−1.5 to 0 eV": 0.77, "−0.3 to 0 eV": 0.52, "0 to 0.3 eV": 0.57, "0 to 1.5 eV": 0.76}, "shares_at_the_fermi_level_percent": {"Hf 5d": 58, "V 3d": 25, "Zn 3d": 1, "the rest": 17}, "states_at_the_fermi_level_per_eV_per_atom_of_its_element": {"Hf 5d": 0.42, "V 3d": 0.35, "Zn 3d": 0.008}}, "ground_state": {"method": "r²SCAN", "program": "our DFT code", "energy_above_hull_meV_per_atom": 0, "magnetic_order": "antiferromagnetic"}, "notes_on_the_results": {"notes": ["Within 1.5 eV of the Fermi level the density of states, per eV and atom and averaged over about 0.1 eV, is highest (1.31) at the lower end of that range. Within 1.5 eV of the Fermi level it is lowest (0.34) at +0.05 eV."]}, "run_times": {"this_property": ["Our DFT code, r²SCAN single point with density of states (8 atoms, 384 k-points, 1,960-point k-mesh for the density of states, spin-polarised): 30 s on 16 vCPUs (AMD EPYC)."]}}